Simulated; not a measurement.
{"formula": "C18H13AuFP", "space_group": "P-1", "property": "refractive index and optical absorption", "method": {"name": "r²SCAN+rVV10 by independent particles, moved to HSE06's gap, without excitons, local fields, phonons or spin–orbit coupling", "program": "dft", "known_error": "In our tests on three crystals of molecules or rare-gas atoms the refractive index was 6 to 9% too high, partly because their relaxed cells are denser than the measured ones."}, "notes": ["Local fields, which are strong in a molecule or a molecular ion, would lower the index most along its bonds, and can halve the birefringence. If p, d or f levels of Au form a band edge, spin–orbit coupling mixes them, which can brighten a weak or forbidden transition, though not one that parity forbids, and can shrink the spread between polarisations.", "The onsets rest on HSE06's gap, which is too narrow in such crystals, and leave out excitons, which lower a real edge and so take back much of that error, or reverse it. In our two tests, that gap lay 0.3 and 0.4 eV above the measured edge of absorption.", "Coordinates of k are in the reciprocal axes of the conventional cell.", "The remaining notes are on the crystal's structure and ground state.", "In a crystal of molecules, the gap in r²SCAN+rVV10 was typically 35 to 45% narrower than by G₀W₀ in our tests."], "caution": "Some of these results are doubtful; see the notes after them.", "structure": {"cell": {"a": 9.147, "b": 9.649, "c": 10.041, "alpha": 87.78, "beta": 79.12, "gamma": 55.77}, "sites": [["Au", "2i", 0.1457, 0.3788, 0.0653], ["C", "2i", 0.0473, 0.3394, 0.3636], ["C", "2i", 0.0186, 0.5701, 0.7465], ["C", "2i", 0.0577, 0.6552, 0.5151], ["C", "2i", 0.122, 0.8116, 0.1807], ["C", "2i", 0.1389, 0.9421, 0.206], ["C", "2i", 0.2085, 0.4588, 0.7236], ["C", "2i", 0.2442, 0.5486, 0.4989], ["C", "2i", 0.3269, 0.0938, 0.6481], ["C", "2i", 0.3367, 0.118, 0.7814], ["C", "2i", 0.3348, 0.9529, 0.6082], ["C", "2i", 0.2751, 0.6471, 0.1545], ["C", "2i", 0.3583, -0.0021, 0.8727], ["C", "2i", 0.3552, 0.8342, 0.6999], ["C", "2i", 0.3688, 0.8561, 0.8321], ["C", "2i", 0.3198, 0.4488, 0.6022], ["C", "2i", 0.3085, 0.9091, 0.2035], ["C", "2i", 0.4445, 0.614, 0.1503], ["C", "2i", 0.4623, 0.7451, 0.1742], ["P", "2i", 0.3108, 0.3058, 0.8458], ["H", "2i", -0.0051, 0.732, 0.4352], ["H", "2i", -0.0097, 0.8373, 0.1813], ["H", "2i", 0.0204, 0.0704, 0.227], ["H", "2i", 0.2616, 0.5445, 0.1368], ["H", "2i", 0.3229, 0.9376, 0.5051], ["H", "2i", 0.31, 0.1853, 0.5757], ["H", "2i", 0.3623, 0.0178, 0.9771], ["H", "2i", 0.3581, 0.726, 0.6688], ["H", "2i", 0.3838, 0.7657, 0.9054], ["H", "2i", 0.3292, 0.5412, 0.4045], ["H", "2i", 0.3207, 1.0115, 0.2228], ["H", "2i", 0.4652, 0.3619, 0.5881], ["H", "2i", 0.436, 0.5137, 0.8722], ["F", "2i", 0.2294, 0.2362, 0.3529]], "relaxed_in": "r²SCAN+rVV10", "starting_structure": "a measured one from the Crystallography Open Database"}, "values": {"refractive_index_at_long_wavelengths": 1.91, "electronic_permittivity": 3.64, "refractive_index_at_589_nm": 1.98, "refractive_index_at_589_nm_by_polarisation": {"at 38° from b": 1.91, "at 49° from c": 1.99, "at 54° from a": 2.03}, "birefringence_at_long_wavelengths": 0.092, "birefringence_at_589_nm": 0.116, "abbe_number": 18, "onset_of_direct_absorption_at_1_per_μm_eV": 3.87, "onset_above_band_gap_eV": 0.06, "onset_of_direct_absorption_at_10_per_μm_eV": 3.92, "direct_absorption_at_589_nm_per_μm": 0, "efficiency_of_an_ideal_solar_cell_0.5_μm_thick_by_direct_absorption_percent": 0.1}, "ground_state": {"method": "r²SCAN+rVV10", "program": "dft", "energy_above_hull_meV_per_atom": 217, "magnetic_order": "none"}, "notes_on_the_results": {"notes": ["Every transition is moved up by 0.73 eV, which makes the least direct gap 3.87 eV, as in HSE06. The band gap in HSE06 is 3.81 eV, and without phonons nothing is absorbed between the two.", "The transition across r²SCAN+rVV10's least direct gap, at a point near k = (0.32, 0.58, 0.35), is weak: its Kane energy 2|p|²/m is 0.56 eV, as a mean over polarisations. The first transition at that point whose mean Kane energy is 1 eV or more lies 1.40 eV higher. But absorption is strong just above that gap, so the transition across the least direct gap doesn't describe the edge.", "Some polarisation reaches 1 per μm at 3.87 eV, and at 4.48 eV all of them do, a spread of 0.61 eV. The first polarisation lies at 42° from a and the last at 42° from b, 76° apart.", "Up to 11 eV, the mean ε₂, smoothed by 0.1 eV, has peaks of 1.2 at 4.0 eV, 7.0 at 5.5 eV and 1.8 at 8.0 eV.", "Spin–orbit coupling, which is left out, narrows the least direct gap by 0.10 eV, and may move the onsets by as much.", "The remaining notes are on the crystal's structure and ground state.", "The crystal's relaxation moved far from the starting structure."]}, "run_times": {"this_property": ["HSE06 single point with band energies (68 atoms, 8 k-points, bands at 6 k-points): 53 s on 32 vCPUs (Intel Xeon).", "r²SCAN+rVV10 single point with independent-particle optics (68 atoms, 24 k-points, 286 bands, k·p interpolation between the k-points): 1.9 min on 16 vCPUs (Intel Xeon).", "r²SCAN+rVV10 single point with independent-particle optics (68 atoms, 24 k-points, 1 k-point for the optics, 97 empty bands): 28 s on 16 vCPUs (AMD EPYC).", "Together these used 67 vCPU-minutes."]}}